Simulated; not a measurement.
{"series": "A radical takes an atom from the surface (the etchant: F; the atom's end groups: H; the atom's bonds to the solid: 3; the kind of bond: an end group's)", "what_changes": "the surface and its site", "about": "These values are gathered from the members' own records, and the series may have further members that aren't given here. A pair of members is compared in the methods that have both. The methods disagree on it if two put it in opposite orders, each by more than any stated margin, and it's otherwise too close to tell if one is within that margin. Signs are counted likewise. A percentage is null where the mean size is within the margin. Agreement between methods doesn't show that they're right.", "quantities": [{"quantity": "the largest rise on the whole way from the reactants to the products, any desorption included, in eV", "methods_and_checks": [{"for": ["4H-SiC(0001), with one H on each top Si atom; site 1; (*C)₃SiH; bond to H", "Si(110), with one H on each top Si atom; site 1; (*Si)(*SiH)₂SiH; bond to H", "Si(111), with one H on each top Si atom; site 1; (*Si)₃SiH; bond to H", "Si₀.₅Ge₀.₅(100)-(2×1), with one H on each dimer atom; site 1; (*Ge)₂(*SiH)GeH; bond to H"], "about": "Plane-wave PAW DFT on slabs in VASP 6.6.1, with no zero-point terms. A learned potential proposed the structures, r²SCAN+rVV10 converged them, and any other method is a single point on those. For five abstractions of H from silanes and germane by H or Br atoms in the gas, whose measured activation energies are 0.03 to 0.22 eV, r²SCAN+rVV10 and HSE06-D3(BJ) gave no barrier, and CCSD(T) on r²SCAN+rVV10's paths was 67% too low, so all missed our mark. These checks, and any counts of repeated searches, are from calculations in our DFT code, another code. The quickest 26 of 28 steps that were searched afresh in both codes had the same sort of outcome, though in one a search found only a part of the path. Their r²SCAN+rVV10 barriers and other energies differed by a mean 0.018 eV (under 2%), and by at most 0.05 eV but for two reaction energies (0.13 and 0.28 eV), whose searches probably found different products. The other 2 weren't compared. RPBE has no dispersion term, so can put a state that dispersion binds, as it does a large adsorbed molecule, far too high. The methods' agreement is therefore also counted without it. A value “on a cluster” is a hybrid's on the slab, corrected to the named method on a cluster that is cut from it, and so isn't independent of that hybrid's."}, {"for": ["Ge(100)-(2×1), with one H on each dimer atom; site 1; (*Ge)₂(*GeH)GeH; bond to H", "Ge(111), with one H on each top Ge atom; site 1; (*Ge)₃GeH; bond to H"], "about": "Plane-wave PAW DFT on slabs in VASP 6.6.1, with no zero-point terms. A learned potential proposed the structures, r²SCAN+rVV10 converged them, and any other method is a single point on those. For five abstractions of H from silanes and germane by H or Br atoms in the gas, whose measured activation energies are 0.03 to 0.22 eV, r²SCAN+rVV10 and HSE06-D3(BJ) gave no barrier, and CCSD(T) on r²SCAN+rVV10's paths was 67% too low, so all missed our mark. These checks, and any counts of repeated searches, are from calculations in our DFT code, another code. The quickest 26 of 28 steps that were searched afresh in both codes had the same sort of outcome, though in one a search found only a part of the path. Their r²SCAN+rVV10 barriers and other energies differed by a mean 0.018 eV (under 2%), and by at most 0.05 eV but for two reaction energies (0.13 and 0.28 eV), whose searches probably found different products. The other 2 weren't compared. RPBE has no dispersion term, so can put a state that dispersion binds, as it does a large adsorbed molecule, far too high. The methods' agreement is therefore also counted without it."}], "members": [{"member": "4H-SiC(0001), with one H on each top Si atom; site 1; (*C)₃SiH; bond to H", "note": "No saddle was found. Its own record lists a doubt.", "r²SCAN+rVV10": 0.21, "HSE06-D3(BJ)": 0.2, "rev-vdW-DF2": 0.2, "RPBE": 0.07, "ωB97M-V on a cluster": 0.13}, {"member": "Ge(100)-(2×1), with one H on each dimer atom; site 1; (*Ge)₂(*GeH)GeH; bond to H", "note": "No saddle was found. Its own record lists a doubt.", "r²SCAN+rVV10": 0.19, "HSE06-D3(BJ)": 0.15, "rev-vdW-DF2": 0.16, "RPBE": 0.0}, {"member": "Ge(111), with one H on each top Ge atom; site 1; (*Ge)₃GeH; bond to H", "note": "No saddle was found. Its own record lists a doubt. One of its states has no gap, and so no true spin state.", "r²SCAN+rVV10": 0.12, "HSE06-D3(BJ)": 0.0, "rev-vdW-DF2": 0.32, "RPBE": 0.13}, {"member": "Si(110), with one H on each top Si atom; site 1; (*Si)(*SiH)₂SiH; bond to H", "note": "No saddle was found. Its own record lists a doubt.", "r²SCAN+rVV10": 0.2, "HSE06-D3(BJ)": 0.18, "rev-vdW-DF2": 0.21, "RPBE": 0.06, "ωB97M-V on a cluster": 0.12}, {"member": "Si(111), with one H on each top Si atom; site 1; (*Si)₃SiH; bond to H", "note": "No saddle was found. Its own record lists a doubt.", "r²SCAN+rVV10": 0.18, "CCSD(T) on a cluster": 0.1, "HSE06-D3(BJ)": 0.17, "rev-vdW-DF2": 0.18, "RPBE": 0.03, "ωB97M-V on a cluster": 0.11}, {"member": "Si₀.₅Ge₀.₅(100)-(2×1), with one H on each dimer atom; site 1; (*Ge)₂(*SiH)GeH; bond to H", "note": "No saddle was found. Its own record lists a doubt.", "r²SCAN+rVV10": 0.25, "CCSD(T) on a cluster": 0.15, "HSE06-D3(BJ)": 0.2, "rev-vdW-DF2": 0.21, "RPBE": 0.0, "ωB97M-V on a cluster": 0.17}], "agreement": {"margin": 0.03, "all methods but RPBE and ωB97M-V on a cluster and CCSD(T) on a cluster": {"on_each_member's_sign": {"agree": 5, "disagree": 0, "too_close_to_tell": 1}, "on_each_pair's_order": {"agree": 1, "disagree": 5, "too_close_to_tell": 9}}, "all methods": {"on_each_member's_sign": {"agree": 2, "disagree": 0, "too_close_to_tell": 4}, "on_each_pair's_order": {"agree": 0, "disagree": 7, "too_close_to_tell": 8}}, "HSE06-D3(BJ) against r²SCAN+rVV10": {"on_each_member's_sign": {"agree": 5, "disagree": 0, "too_close_to_tell": 1}, "on_each_pair's_order": {"agree": 6, "disagree": 0, "too_close_to_tell": 9}, "mean_difference": -0.0417, "mean_absolute_difference_as_percent_of_the_mean_size": 21.7, "mean_absolute_difference_in_changes_between_members_as_percent_of_their_mean_size": 92.0}, "rev-vdW-DF2 against r²SCAN+rVV10": {"on_each_member's_sign": {"agree": 6, "disagree": 0}, "on_each_pair's_order": {"agree": 1, "disagree": 5, "too_close_to_tell": 9}, "mean_difference": 0.0217, "mean_absolute_difference_as_percent_of_the_mean_size": 25.2, "mean_absolute_difference_in_changes_between_members_as_percent_of_their_mean_size": 177.3}, "RPBE against r²SCAN+rVV10": {"on_each_member's_sign": {"agree": 3, "disagree": 0, "too_close_to_tell": 3}, "on_each_pair's_order": {"agree": 0, "disagree": 7, "too_close_to_tell": 8}, "mean_difference": -0.143, "mean_absolute_difference_as_percent_of_the_mean_size": 76.5, "mean_absolute_difference_in_changes_between_members_as_percent_of_their_mean_size": 194.7}, "ωB97M-V on a cluster against r²SCAN+rVV10": {"on_each_member's_sign": {"agree": 4, "disagree": 0}, "on_each_pair's_order": {"agree": 3, "disagree": 0, "too_close_to_tell": 3}, "mean_difference": -0.0775, "mean_absolute_difference_as_percent_of_the_mean_size": 36.9, "mean_absolute_difference_in_changes_between_members_as_percent_of_their_mean_size": 13.6}, "CCSD(T) on a cluster against r²SCAN+rVV10": {"on_each_member's_sign": {"agree": 2, "disagree": 0}, "on_each_pair's_order": {"agree": 1, "disagree": 0}, "mean_difference": -0.09, "mean_absolute_difference_as_percent_of_the_mean_size": 41.9, "mean_absolute_difference_in_changes_between_members_as_percent_of_their_mean_size": 28.6}}}, {"quantity": "the reaction energy, in eV", "methods_and_checks": [{"for": ["4H-SiC(0001), with one H on each top Si atom; site 1; (*C)₃SiH; bond to H", "Si(110), with one H on each top Si atom; site 1; (*Si)(*SiH)₂SiH; bond to H", "Si(111), with one H on each top Si atom; site 1; (*Si)₃SiH; bond to H", "Si₀.₅Ge₀.₅(100)-(2×1), with one H on each dimer atom; site 1; (*Ge)₂(*SiH)GeH; bond to H"], "about": "Plane-wave PAW DFT on slabs in VASP 6.6.1, with no zero-point terms. A learned potential proposed the structures, r²SCAN+rVV10 converged them, and any other method is a single point on those. For five abstractions of H from silanes and germane by H or Br atoms in the gas, whose measured activation energies are 0.03 to 0.22 eV, r²SCAN+rVV10 and HSE06-D3(BJ) gave no barrier, and CCSD(T) on r²SCAN+rVV10's paths was 67% too low, so all missed our mark. These checks, and any counts of repeated searches, are from calculations in our DFT code, another code. The quickest 26 of 28 steps that were searched afresh in both codes had the same sort of outcome, though in one a search found only a part of the path. Their r²SCAN+rVV10 barriers and other energies differed by a mean 0.018 eV (under 2%), and by at most 0.05 eV but for two reaction energies (0.13 and 0.28 eV), whose searches probably found different products. The other 2 weren't compared. RPBE has no dispersion term, so can put a state that dispersion binds, as it does a large adsorbed molecule, far too high. The methods' agreement is therefore also counted without it. A value “on a cluster” is a hybrid's on the slab, corrected to the named method on a cluster that is cut from it, and so isn't independent of that hybrid's."}, {"for": ["Ge(100)-(2×1), with one H on each dimer atom; site 1; (*Ge)₂(*GeH)GeH; bond to H", "Ge(111), with one H on each top Ge atom; site 1; (*Ge)₃GeH; bond to H"], "about": "Plane-wave PAW DFT on slabs in VASP 6.6.1, with no zero-point terms. A learned potential proposed the structures, r²SCAN+rVV10 converged them, and any other method is a single point on those. For five abstractions of H from silanes and germane by H or Br atoms in the gas, whose measured activation energies are 0.03 to 0.22 eV, r²SCAN+rVV10 and HSE06-D3(BJ) gave no barrier, and CCSD(T) on r²SCAN+rVV10's paths was 67% too low, so all missed our mark. These checks, and any counts of repeated searches, are from calculations in our DFT code, another code. The quickest 26 of 28 steps that were searched afresh in both codes had the same sort of outcome, though in one a search found only a part of the path. Their r²SCAN+rVV10 barriers and other energies differed by a mean 0.018 eV (under 2%), and by at most 0.05 eV but for two reaction energies (0.13 and 0.28 eV), whose searches probably found different products. The other 2 weren't compared. RPBE has no dispersion term, so can put a state that dispersion binds, as it does a large adsorbed molecule, far too high. The methods' agreement is therefore also counted without it."}], "members": [{"member": "4H-SiC(0001), with one H on each top Si atom; site 1; (*C)₃SiH; bond to H", "note": "Its own record lists a doubt.", "r²SCAN+rVV10": -2.04, "HSE06-D3(BJ)": -1.96, "rev-vdW-DF2": -2.29, "RPBE": -2.22, "ωB97M-V on a cluster": -1.81}, {"member": "Ge(100)-(2×1), with one H on each dimer atom; site 1; (*Ge)₂(*GeH)GeH; bond to H", "note": "Its own record lists a doubt.", "r²SCAN+rVV10": -2.82, "HSE06-D3(BJ)": -2.8, "rev-vdW-DF2": -3.13, "RPBE": -2.99}, {"member": "Ge(111), with one H on each top Ge atom; site 1; (*Ge)₃GeH; bond to H", "note": "Its own record lists a doubt. One of its states has no gap, and so no true spin state.", "r²SCAN+rVV10": -2.82, "HSE06-D3(BJ)": -2.78, "rev-vdW-DF2": -3.12, "RPBE": -3.0}, {"member": "Si(110), with one H on each top Si atom; site 1; (*Si)(*SiH)₂SiH; bond to H", "note": "Its own record lists a doubt.", "r²SCAN+rVV10": -2.5, "HSE06-D3(BJ)": -2.5, "rev-vdW-DF2": -2.74, "RPBE": -2.62, "ωB97M-V on a cluster": -2.41}, {"member": "Si(111), with one H on each top Si atom; site 1; (*Si)₃SiH; bond to H", "note": "Its own record lists a doubt.", "r²SCAN+rVV10": -2.49, "CCSD(T) on a cluster": -2.44, "HSE06-D3(BJ)": -2.5, "rev-vdW-DF2": -2.73, "RPBE": -2.6, "ωB97M-V on a cluster": -2.4}, {"member": "Si₀.₅Ge₀.₅(100)-(2×1), with one H on each dimer atom; site 1; (*Ge)₂(*SiH)GeH; bond to H", "note": "Its own record lists a doubt.", "r²SCAN+rVV10": -2.8, "CCSD(T) on a cluster": -2.75, "HSE06-D3(BJ)": -2.79, "rev-vdW-DF2": -3.1, "RPBE": -2.97, "ωB97M-V on a cluster": -2.78}], "agreement": {"margin": 0.03, "all methods but RPBE and ωB97M-V on a cluster and CCSD(T) on a cluster": {"on_each_member's_sign": {"agree": 6, "disagree": 0}, "on_each_pair's_order": {"agree": 11, "disagree": 0, "too_close_to_tell": 4}}, "all methods": {"on_each_member's_sign": {"agree": 6, "disagree": 0}, "on_each_pair's_order": {"agree": 11, "disagree": 0, "too_close_to_tell": 4}}, "HSE06-D3(BJ) against r²SCAN+rVV10": {"on_each_member's_sign": {"agree": 6, "disagree": 0}, "on_each_pair's_order": {"agree": 11, "disagree": 0, "too_close_to_tell": 4}, "mean_difference": 0.0233, "mean_absolute_difference_as_percent_of_the_mean_size": 1.0, "mean_absolute_difference_in_changes_between_members_as_percent_of_their_mean_size": 11.2}, "rev-vdW-DF2 against r²SCAN+rVV10": {"on_each_member's_sign": {"agree": 6, "disagree": 0}, "on_each_pair's_order": {"agree": 11, "disagree": 0, "too_close_to_tell": 4}, "mean_difference": -0.273, "mean_absolute_difference_as_percent_of_the_mean_size": 10.6, "mean_absolute_difference_in_changes_between_members_as_percent_of_their_mean_size": 11.2}, "RPBE against r²SCAN+rVV10": {"on_each_member's_sign": {"agree": 6, "disagree": 0}, "on_each_pair's_order": {"agree": 11, "disagree": 0, "too_close_to_tell": 4}, "mean_difference": -0.155, "mean_absolute_difference_as_percent_of_the_mean_size": 6.0, "mean_absolute_difference_in_changes_between_members_as_percent_of_their_mean_size": 10.2}, "ωB97M-V on a cluster against r²SCAN+rVV10": {"on_each_member's_sign": {"agree": 4, "disagree": 0}, "on_each_pair's_order": {"agree": 5, "disagree": 0, "too_close_to_tell": 1}, "mean_difference": 0.108, "mean_absolute_difference_as_percent_of_the_mean_size": 4.4, "mean_absolute_difference_in_changes_between_members_as_percent_of_their_mean_size": 27.5}, "CCSD(T) on a cluster against r²SCAN+rVV10": {"on_each_member's_sign": {"agree": 2, "disagree": 0}, "on_each_pair's_order": {"agree": 1, "disagree": 0}, "mean_difference": 0.05, "mean_absolute_difference_as_percent_of_the_mean_size": 1.9, "mean_absolute_difference_in_changes_between_members_as_percent_of_their_mean_size": 0.0}}}]}